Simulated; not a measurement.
{"material": "amorphous SiO₂/largely crystalline HfO₂ with an oxide layer of 50% Dy and 50% Lu", "family": "dipole layers between amorphous silica and largely crystalline hafnia", "design": {"dopant": "Lu", "codopant": "Dy", "share": 50}, "added_cations_1e14_per_cm2": {"Dy": 3.63, "Lu": 3.63}, "method": "Learned potentials made this structure. NEP89 quenched the two films, and PET-MAD relaxed them, and then, with every mass set to 25 u, melted the middle of the stack at 5000 K, held it at 3200 K for 4.5 ps, cooled it to 1400 K in 9 ps and then to 100 K, and relaxed it. r²SCAN in our DFT code at 500 eV (PAW, Γ point, dipole correction) then relaxed it for up to 12 steps, towards 0.12 eV/Å. Atoms tagged 0 stayed where the potentials put them, and those tagged 2 moved as one body. The undoped stacks' and crystalline oxides' values were calculated beforehand in our DFT code, with the same PAW files. A threshold shift is the vacuum step of a blank, which is the same stack with a layer of HfO₂, less this stack's. The learned potential is poor for open 4f shells, so it melted Y in place of Dy, and only the DFT relaxation tells the two apart. There Dy is trivalent, with its 4f electrons held in the core, so their levels are left out of the gap.", "check_against_measurements": "This method missed its check: for six elements, differences between mean shifts were 0.32 V off, where 0.25 was allowed and predicting no change gives 0.44. That supports a large change's direction, and not its size. The other quantities are unchecked. Measured with Dy alone, in other stacks: about −0.25 V from a 1 nm cap, of which an unknown share reached the interface (Van Elshocht et al., Journal of Vacuum Science and Technology B 27, 209, 2009). No measured shift was compared for Lu.", "limits": "There is no silicon channel, gate metal or fixed charge, and the layer was put at the interface by hand. The potentials have no explicit long-range electrostatics. PET-MAD's energies favour large dipoles more than r²SCAN's do, so it probably exaggerates differences between layers. The slab's free faces can set its gap. The melt's height is fixed by an assumed volume for each oxide, which the added thickness mostly repeats.", "note": "This is one small glass. Its step scatters from glass to glass by 0.6 to 1.2 V, depending on the layer, so only the mean of many is a prediction. A state's shares are as our DFT code divides it among the atoms, and another division would give other shares.", "caution": "Some of these results are doubtful; see the notes after them.", "zero_of_the_shifts": "The blank only adds HfO₂ to HfO₂, which should shift nothing, yet its vacuum step lies 0.26 ± 0.05 V from that of the stack with no layer, for an unknown cause. So the zero of these shifts is unsure by about that much, and those from the blank were mostly more negative than the measured ones.", "threshold_shift_of_all_cells_V": {"mean": -0.386, "standard_error": 0.072, "cells": 128, "mean_from_the_stack_with_no_layer": -0.121}, "r2SCAN": {"vacuum_step_hafnia_less_silica_eV": -1.54, "slab_gap_eV": 3.914, "highest_filled_state_shares": {"O": 0.95, "Si": 0.03, "Hf": 0.01, "Dy": 0.01, "Lu": 0.0}, "lowest_empty_state_shares": {"O": 0.58, "Si": 0.02, "Hf": 0.15, "Dy": 0.08, "Lu": 0.17}, "threshold_shift_V": -0.104, "largest_force_left_eV_per_angstrom": 0.54, "dopants": {"Dy": {"effective_coordination_number": 4.91, "oxygen_bond_angstrom": 2.242, "share_of_its_oxygens_on_Si": 0.55, "share_of_its_oxygens_on_Hf": 0.5}, "Lu": {"effective_coordination_number": 5.13, "oxygen_bond_angstrom": 2.184, "share_of_its_oxygens_on_Si": 0.25, "share_of_its_oxygens_on_Hf": 0.75}}, "Si_O_Si_bridges": 42, "oxygens_on_one_Si": 12, "O_O_bonds": 0}, "structure_from_the_learned_potentials": {"cell_angstrom": [10.5, 10.5, 29.0], "elements": "O O O O O O Si Si Si O O O Si O Si Si Si Si O O O O O Si O O O Si O O Si O O O Si O O O Si O O Si O O O O O Si Si O Si O O O O O Si O O Si O Si O Si Si Si O O Si O O O O Hf Hf O Hf Hf O O Hf O O O Hf O O O O O O O Hf O Hf O O O O O Hf Hf O O O Hf Hf Hf O Hf O Hf O O O Hf O Hf O O O O O Hf O O O O O Hf O O Hf O Hf O O O Hf O O Hf Hf O Dy O O Lu O O Dy Lu O Dy Lu O O O O Lu Dy O O O", "tags": "11001100000011010001100001110101101101101100000100001011100001010101011112222112122221212122212121222122211211112112121221211112221211111111221211111111111111111111", "positions_angstrom": [[1.288, 3.287, 15.862], [1.267, 9.128, 12.289], [2.245, 6.961, 5.923], [9.739, 0.756, 5.136], [0.843, 3.688, 10.95], [7.171, 9.82, 9.998], [4.377, 3.445, 6.704], [8.325, 4.834, 6.485], [2.793, 5.748, 6.851], [3.972, 4.904, 6.072], [1.731, 2.239, 8.774], [9.006, 8.667, 5.464], [10.348, 4.068, 15.722], [5.351, 1.705, 12.33], [6.05, 4.673, 8.713], [7.757, 9.222, 11.39], [5.438, 9.182, 6.541], [8.047, 7.608, 6.261], [8.058, 1.578, 6.907], [3.008, 4.44, 9.852], [2.951, 6.756, 10.902], [2.16, 9.079, 7.674], [0.265, 2.458, 6.713], [9.608, 6.411, 8.496], [4.755, 3.789, 8.265], [6.917, 3.952, 9.93], [0.287, 1.066, 11.811], [0.298, 10.076, 11.29], [3.973, 8.956, 5.865], [8.422, 4.905, 11.92], [6.451, 1.424, 6.785], [9.334, 9.46, 11.685], [5.916, 4.482, 12.511], [10.213, 9.863, 7.343], [8.942, 6.442, 11.564], [7.731, 2.468, 12.053], [1.187, 9.284, 5.266], [5.303, 5.878, 9.557], [4.099, 1.042, 11.55], [9.506, 5.06, 7.597], [9.36, 6.206, 10.033], [6.813, 1.274, 12.855], [5.422, 9.258, 8.184], [1.712, 4.614, 7.323], [3.032, 2.526, 6.591], [6.487, 8.022, 6.134], [5.645, 2.652, 6.073], [3.629, 5.935, 9.684], [9.346, 2.083, 6.047], [3.34, 6.514, 8.164], [2.411, 8.58, 6.138], [6.914, 4.845, 7.332], [4.683, 0.148, 10.336], [8.411, 7.38, 7.87], [0.613, 9.626, 9.774], [7.72, 7.588, 11.63], [2.123, 3.129, 10.157], [0.404, 7.352, 8.267], [8.251, 6.157, 5.548], [1.647, 2.975, 7.345], [6.047, 0.08, 5.981], [2.557, 9.436, 13.314], [5.942, 1.275, 8.318], [7.071, 3.996, 11.56], [10.173, 9.781, 5.722], [5.823, 10.404, 9.226], [8.738, 3.546, 5.563], [3.045, 2.121, 11.053], [0.667, 8.96, 8.287], [7.05, 10.163, 12.532], [3.303, 7.991, 13.465], [3.437, 0.091, 12.673], [6.614, 3.72, 17.97], [2.02, 4.371, 22.331], [9.017, 4.365, 22.337], [0.268, 0.23, 22.04], [0.274, 6.955, 23.433], [7.376, 8.126, 19.595], [6.718, 5.201, 15.849], [7.271, 5.48, 22.052], [1.935, 6.589, 12.701], [7.271, 0.231, 22.046], [5.523, 5.811, 23.864], [0.253, 2.952, 21.849], [3.77, 1.702, 23.432], [1.878, 9.692, 14.736], [2.018, 0.562, 23.85], [1.974, 4.223, 20.216], [5.517, 2.999, 23.817], [4.503, 6.479, 19.094], [2.029, 8.255, 23.796], [3.787, 8.204, 21.844], [0.265, 1.703, 23.432], [2.053, 1.002, 16.664], [3.778, 6.957, 23.432], [4.225, 6.342, 16.174], [9.024, 8.252, 23.81], [3.951, 1.54, 18.125], [2.024, 5.815, 23.856], [2.012, 3.001, 23.799], [5.524, 9.616, 22.328], [0.286, 8.46, 19.397], [9.02, 0.557, 23.857], [3.773, 0.231, 22.038], [5.528, 8.253, 23.807], [7.172, 2.966, 19.738], [5.596, 0.128, 18.529], [5.523, 4.366, 22.34], [5.633, 9.129, 20.149], [3.692, 3.012, 19.752], [2.185, 1.56, 19.96], [5.336, 5.421, 17.643], [5.515, 0.556, 23.855], [5.75, 1.543, 19.893], [10.12, 4.344, 14.166], [7.268, 1.703, 23.439], [1.63, 6.844, 19.574], [9.019, 9.616, 22.33], [1.085, 7.11, 14.678], [9.026, 5.809, 23.861], [3.778, 2.952, 21.851], [8.361, 8.012, 15.367], [3.775, 5.479, 22.047], [3.484, 7.894, 19.78], [0.414, 3.166, 18.369], [5.417, 4.117, 20.27], [6.954, 6.589, 18.306], [9.011, 3.0, 23.815], [7.266, 2.95, 21.854], [2.022, 9.621, 22.324], [9.243, 4.303, 20.148], [0.27, 5.477, 22.046], [0.298, 5.132, 19.102], [8.665, 1.684, 19.623], [2.322, 0.145, 18.463], [6.47, 1.02, 16.963], [2.022, 9.392, 20.219], [8.997, 9.182, 20.186], [0.086, 2.052, 19.929], [9.14, 2.982, 16.129], [0.268, 8.202, 21.847], [7.276, 6.957, 23.439], [3.13, 2.754, 16.549], [7.277, 8.201, 21.849], [10.043, 3.068, 12.42], [3.928, 9.322, 18.243], [2.866, 5.146, 13.453], [10.48, 1.38, 16.753], [9.562, 10.445, 15.532], [1.374, 8.754, 17.668], [2.567, 7.87, 15.982], [8.344, 6.389, 16.704], [10.239, 5.268, 16.869], [10.177, 8.641, 14.251], [6.909, 2.921, 16.003], [4.672, 3.234, 15.418], [0.255, 0.343, 18.692], [10.234, 6.823, 12.432], [9.563, 6.923, 18.827], [7.602, 10.006, 15.883], [4.837, 5.148, 14.275], [7.168, 9.312, 17.992], [3.626, 4.089, 17.961], [7.116, 1.347, 14.416]]}, "structure_after_r2SCAN": {"cell_angstrom": [10.5, 10.5, 29.0], "elements": "O O O O O O Si Si Si O O O Si O Si Si Si Si O O O O O Si O O O Si O O Si O O O Si O O O Si O O Si O O O O O Si Si O Si O O O O O Si O O Si O Si O Si Si Si O O Si O O O O Hf Hf O Hf Hf O O Hf O O O Hf O O O O O O O Hf O Hf O O O O O Hf Hf O O O Hf Hf Hf O Hf O Hf O O O Hf O Hf O O O O O Hf O O O O O Hf O O Hf O Hf O O O Hf O O Hf Hf O Dy O O Lu O O Dy Lu O Dy Lu O O O O Lu Dy O O O", "tags": "11001100000011010001100001110101101101101100000100001011100001010101011112222112122221212122212121222122211211112112121221211112221211111111221211111111111111111111", "positions_angstrom": [[1.429, 3.536, 15.499], [1.316, 9.137, 12.193], [2.245, 6.961, 5.923], [9.739, 0.756, 5.136], [0.861, 3.704, 10.929], [7.224, 9.883, 9.922], [4.377, 3.445, 6.704], [8.325, 4.834, 6.485], [2.793, 5.748, 6.851], [3.972, 4.904, 6.072], [1.731, 2.239, 8.774], [9.006, 8.667, 5.464], [10.602, 4.387, 15.112], [5.346, 1.716, 12.134], [6.05, 4.673, 8.713], [7.779, 9.233, 11.301], [5.438, 9.182, 6.541], [8.047, 7.608, 6.261], [8.058, 1.578, 6.907], [3.059, 4.356, 9.845], [2.831, 6.628, 10.897], [2.16, 9.079, 7.674], [0.265, 2.458, 6.713], [9.608, 6.411, 8.496], [4.755, 3.789, 8.265], [7.013, 3.96, 9.838], [0.295, 1.073, 11.775], [0.324, 10.081, 11.252], [3.973, 8.956, 5.865], [8.422, 4.924, 11.927], [6.451, 1.424, 6.785], [9.344, 9.483, 11.63], [5.918, 4.454, 12.34], [10.213, 9.863, 7.343], [8.904, 6.478, 11.528], [7.748, 2.454, 11.902], [1.187, 9.284, 5.266], [5.283, 5.845, 9.582], [4.082, 0.959, 11.473], [9.506, 5.06, 7.597], [9.375, 6.154, 10.026], [6.792, 1.277, 12.657], [5.422, 9.258, 8.184], [1.712, 4.614, 7.323], [3.032, 2.526, 6.591], [6.487, 8.022, 6.134], [5.645, 2.652, 6.073], [3.597, 5.888, 9.689], [9.346, 2.083, 6.047], [3.34, 6.514, 8.164], [2.411, 8.58, 6.138], [6.914, 4.845, 7.332], [4.65, 0.085, 10.251], [8.411, 7.38, 7.87], [0.617, 9.66, 9.737], [7.666, 7.604, 11.49], [2.13, 3.089, 10.155], [0.404, 7.352, 8.267], [8.251, 6.157, 5.548], [1.647, 2.975, 7.345], [6.047, 0.08, 5.981], [2.683, 9.226, 13.144], [5.942, 1.275, 8.318], [7.117, 3.997, 11.456], [10.173, 9.781, 5.722], [5.837, 10.405, 9.196], [8.738, 3.546, 5.563], [2.969, 2.008, 11.052], [0.667, 8.96, 8.287], [7.037, 10.16, 12.429], [3.347, 7.747, 13.313], [3.602, -0.087, 12.597], [6.843, 3.849, 17.54], [1.906, 4.42, 21.812], [8.903, 4.414, 21.818], [0.154, 0.278, 21.52], [0.159, 7.003, 22.913], [7.228, 8.199, 19.15], [6.814, 5.319, 15.442], [7.157, 5.529, 21.533], [1.802, 6.228, 12.726], [7.157, 0.28, 21.527], [5.408, 5.86, 23.344], [0.138, 3.0, 21.329], [3.655, 1.75, 22.913], [2.064, 9.551, 14.586], [1.904, 0.61, 23.33], [1.786, 4.181, 19.68], [5.403, 3.048, 23.297], [4.53, 6.56, 18.802], [1.914, 8.303, 23.276], [3.673, 8.252, 21.324], [0.15, 1.752, 22.912], [1.993, 1.164, 16.082], [3.664, 7.005, 22.912], [4.341, 6.365, 15.99], [8.91, 8.301, 23.29], [3.949, 1.482, 17.494], [1.91, 5.864, 23.336], [1.898, 3.05, 23.279], [5.409, 9.665, 21.808], [0.201, 8.482, 18.914], [8.906, 0.605, 23.338], [3.658, 0.28, 21.518], [5.414, 8.302, 23.288], [7.184, 2.933, 19.269], [5.517, 0.202, 18.027], [5.409, 4.414, 21.82], [5.486, 9.265, 19.654], [3.717, 2.918, 19.238], [2.152, 1.573, 19.327], [5.38, 5.411, 17.44], [5.4, 0.605, 23.335], [5.566, 1.632, 19.415], [10.734, 4.75, 13.557], [7.153, 1.751, 22.92], [1.61, 6.893, 19.036], [8.905, 9.664, 21.81], [1.129, 7.032, 14.548], [8.912, 5.858, 23.342], [3.663, 3.001, 21.331], [8.43, 8.126, 15.074], [3.661, 5.527, 21.528], [3.41, 7.974, 19.289], [0.077, 3.24, 17.818], [5.376, 4.174, 19.699], [6.964, 6.597, 17.991], [8.896, 3.048, 23.295], [7.151, 2.998, 21.334], [1.907, 9.669, 21.804], [9.08, 4.358, 19.666], [0.155, 5.526, 21.527], [0.198, 5.158, 18.635], [8.638, 1.637, 19.408], [2.195, 0.159, 17.813], [6.75, 1.228, 16.792], [1.917, 9.469, 19.686], [8.896, 9.207, 19.66], [0.069, 2.097, 19.412], [9.348, 3.251, 15.039], [0.153, 8.251, 21.327], [7.161, 7.005, 22.919], [3.244, 2.839, 16.011], [7.163, 8.25, 21.329], [10.027, 3.026, 12.343], [3.806, 9.289, 17.644], [2.982, 4.941, 13.428], [10.482, 1.665, 16.186], [9.562, 10.615, 15.11], [1.186, 8.83, 17.174], [2.654, 7.805, 15.805], [8.341, 6.489, 16.356], [10.256, 5.405, 16.354], [10.318, 8.7, 14.096], [7.008, 3.11, 15.558], [4.876, 3.37, 15.059], [0.165, 0.501, 18.084], [10.12, 6.988, 12.404], [9.545, 6.921, 18.356], [7.627, 10.113, 15.512], [4.955, 5.425, 14.011], [6.982, 9.28, 17.496], [3.655, 4.054, 17.539], [7.034, 1.373, 14.217]]}, "notes_on_the_results": {"known_limit": "Where our DFT code holds a lanthanide's 4f shell in the core, it uses pslibrary's PAW files with an added f projector. That projector was set by agreement with VASP, so a repeat in VASP isn't wholly independent. "}, "run_times": ["melt and quench of 2 cells with the learned potential PET-MAD, 64 runs (164 atoms): 3,044 to 5,144 s each on 4 vCPUs (AMD EPYC).", "r²SCAN relaxation in our DFT code, 128 runs (164 atoms): 127 to 1,263 s each on 16 vCPUs (AMD EPYC, Intel Xeon).", "HSE06 single point in our DFT code, 4 runs (164 atoms): 567 to 900 s each on 16 vCPUs (AMD EPYC)."]}